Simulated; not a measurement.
{"formula": "SrTiO3", "space_group": "P4mm", "property": "band gap", "method": {"name": "HSE06, without phonons or spin–orbit coupling, but for the values that name the coupling", "program": "dft", "known_error": "In our tests on 25 oxides of early transition metals to which it gave 2 to 4 eV, HSE06 missed the measured gap, mostly an edge of absorption, by 0.4 eV on average, and was usually too wide."}, "structure": {"cell": {"a": 3.904, "c": 3.922}, "sites": [["Sr", "1a", 0, 0, 0], ["Ti", "1b", 0.5, 0.5, 0.4965], ["O", "1b", 0.5, 0.5, 0.0161], ["O", "2c", 0.5, 0, 0.516]], "relaxed_in": "r²SCAN", "starting_structure": "a calculated one from the Open Quantum Materials Database"}, "values": {"band_gap_eV": 3.36, "gap_type": "indirect", "valence_top_at": "A", "conduction_bottom_at": "Γ", "least_direct_gap_eV": 3.81, "least_direct_gap_at": "Γ", "band_gap_with_spin_orbit_eV": 3.35}, "measured": ["The measured band gap is 3.25 eV, at an unstated temperature, for the crystal whose published structure has space group Pm-3m (quoted by Ricca and Aschauer, arXiv:2202.01073, 2022).", "The measured least direct gap is 3.77 eV, at 300 K, by spectroscopic ellipsometry, on a single crystal, for the crystal whose published structure has space group Pm-3m (Rössle et al., arXiv:1309.1245, 2013).", "A measured gap includes the effects of vibrations and of spin–orbit coupling, which usually narrow it, and an optical one is lower again by the exciton's binding. Where the gap is indirect, a value that isn't said to be direct or indirect may be the lowest direct gap.", "Measured on SrTiO3 (perovskite, Pm-3m): band gap 3.3 eV.", "Measured on SrTiO3 (perovskite): band gap 3.2 eV (approximate value).", "Measured on SrTiO3 (Pm-3m): smallest direct gap 3.74 eV (photoelectrolysis quantum efficiency).", "Measured on SrTiO3 (cubic perovskite): smallest direct gap 3.75 eV (Γ-Γ)."], "ground_state": {"method": "r²SCAN", "program": "dft", "energy_above_hull_meV_per_atom": 0, "band_gap_eV": 2.28, "magnetic_order": "none"}, "notes_on_the_results": {"notes": ["The gap with spin–orbit coupling is HSE06's, less the 0.01 eV that the coupling takes from the gap in r²SCAN on this structure."]}, "run_times": {"this_property": ["HSE06 single point with band energies (5 atoms, 128 k-points, bands at 2 k-points): 9 s on 16 vCPUs (AMD EPYC).", "r²SCAN+SOC single point with band energies (5 atoms, 128 k-points, with a search for the band edges over many further k-points): 17 s on 4 vCPUs (AMD EPYC).", "Together these used 3.5 vCPU-minutes.", "Of these, the runs added for a study of the band edges with spin–orbit coupling (methods run: r²SCAN+SOC) used 68 vCPU-seconds.", "A calculation may also rest on runs that weren't added for it."]}}